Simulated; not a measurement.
{"formula": "Cr2CoNi6", "space_group": "Fmmm", "property": "magnetic ground state among collinear orders", "method": {"name": "r²SCAN", "program": "dft", "known_error": "On metals of V to Ni other than oxides and halides in our tests, it told rightly whether a magnet has a net moment or is an antiferromagnet in 82 of 96, made strong magnets' net moments 14% too large on average, and gave moments to 13 of 22 that have no magnetic order. Its competing phases and elements may have used any of our builds. Put on one zero, their energies agreed within 0.13 meV per atom in nine of ten, but about one magnetic run in fifty ended in another state."}, "notes": ["The moments are spins alone, and a site's is that within a sphere whose radius is about 0.4 of its atom's shortest bond.", "A label such as Ni1 counts that element's sites, in the structure's order.", "Moments that are too large can reverse the polarisation's sign, as they do in iron.", "r²SCAN puts the magnetic metals Cr, Fe and Co too low in energy beside many of their compounds, so one that has been made can seem unstable, most of all where that element is among its competing phases.", "In our tests r²SCAN made most magnetic metals' net moments too large, a few by over half. A weak moment can be several times too large, and even a large one may not be real."], "caution": "Some of these results are doubtful; see the notes after them.", "structure": {"cell": {"a": 3.491, "b": 10.65, "c": 10.657}, "sites": [["Cr", "8h", 0, 0.3327, 0], ["Co", "4a", 0, 0, 0], ["Ni", "8i", 0, 0, 0.3328], ["Ni", "16m", 0, 0.1654, 0.169]], "relaxed_in": "r²SCAN", "starting_structure": "a calculated one from the Alexandria database"}, "values": {"magnetic_order": "ferrimagnetic", "kind_of_order_is_decided_in_this_method": true, "net_moment_μB_per_formula_unit": 4.29, "magnetisation_T": 0.51, "site_moments_μB": {"Cr": [2.45, -2.39], "Co": 1.79, "Ni1": 0.47, "Ni2": 0.48}, "spin_polarisation_at_fermi_level_percent": -25, "list_of_orders": [{"order": "spins opposed in all of the Co–Cr pairs at 2.46 Å, all of the Cr–Cr pairs at 2.58 Å and none of the Co–Cr pairs at 5.51 Å", "energy_meV_per_magnetic_atom": -72}, {"order": "spins opposed in all of the Co–Cr pairs at 2.46 Å, all of the Cr–Cr pairs at 2.58 Å and all of the Co–Cr pairs at 5.51 Å", "energy_meV_per_magnetic_atom": -71}, {"order": "the ground state's order (spins opposed in half of the Co–Cr pairs at 2.46 Å, all of the Cr–Cr pairs at 2.58 Å and half of the Co–Cr pairs at 5.51 Å)", "energy_meV_per_magnetic_atom": -63}, {"order": "parallel spins", "energy_meV_per_magnetic_atom": 0}, {"order": "Co opposed to Cr (spins opposed in all of the Co–Cr pairs at 2.46 Å, none of the Cr–Cr pairs at 2.58 Å and all of the Co–Cr pairs at 5.51 Å)", "energy_meV_per_magnetic_atom": 54}]}, "ground_state": {"method": "r²SCAN", "program": "dft", "energy_above_hull_meV_per_atom": 74}, "notes_on_the_results": {"notes": ["By their coarse meshes of k-points, the list's energies can be several meV off.", "The polarisation is averaged over about 0.1 eV, and is negative since it favours the minority spin.", "Spins are opposed in all of the Cr–Cr pairs at 2.48 Å and in half of the Co–Cr pairs at 2.49 Å.", "This is the lowest state found from 18 collinear starts. The list's distances and energies, per Cr or Co atom, are from rougher runs with fewer k-points, on the structure relaxed from parallel spins. With the two compared states relaxed and with the full k-points, this state lies 85 meV per Cr or Co atom below parallel spins. The order that is lowest in the list ends 9.7 meV per Cr or Co atom above this one. The list leaves out further states, from −52 up.", "In its magnetic order, a distortion shifts atoms by up to 0.03 Å, which is averaged out in the structure that is given."]}}